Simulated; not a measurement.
{"step": "HCOOH* → HCO* + OH*", "covered_by": "acac*, 4 in the cell, or 2.5 a nm²", "abbreviations": {"acac": "acetylacetonate, C5H7O2"}, "face": "Ru(0001)", "about": "Part of a network of reactions for the thermal atomic layer deposition of Ru on itself. The slab was cut from the crystal at rev-vdW-DF2's lattice (a = 2.711, c = 4.276 Å), and is 6.4 Å thick, with its lowest 50% of atoms held. In rev-vdW-DF2's tests of this slab with Cl, CO and an adatom, a finer k-mesh than the energies' moved an energy of adsorption by up to 0.01 eV (0.5%), a wider cell (where the site was the same) by 0.01 eV (0.6%), and more held layers by 0.07 eV (3.3%), where the percentages are of those energies' mean size.", "method": "Plane-wave PAW DFT in our DFT code. rev-vdW-DF2 made the structures and vibrations, from starts that learned potentials proposed, and r²SCAN+rVV10, optB88-vdW and RPBE are single points on those structures. optB88-vdW is close kin to rev-vdW-DF2, so their agreement shows little. RPBE has no dispersion, so it binds large fragments too weakly, to the slab and to each other. A star marks what is adsorbed. Energies are electronic, with no zero-point energy unless they say so. PET-MAD ran with D3 dispersion. The slab is Ru100, with its lowest 50 atoms held, in a cell of 1.59 nm² by 25 Å, with a dipole correction. Its k-mesh is 2×2 shifted for structures and 3×3 shifted for energies, which are extrapolated from a Gaussian smearing of 0.2 eV. Each energy had a search for lower electronic states. rev-vdW-DF2's also tested for a magnet, and the other methods have spin only where it found one. In a bond or a structure the slab's atoms are marked (s) and the layer's (l), and z is from the slab's highest atom under the layer alone. Atoms count as bonded within 1.22 times the sum of their covalent radii plus 0.1 Å, and hollows of different stacking aren't told apart. Wavenumbers are with the slab held still, so by the reduced mass the stretch of a bond to one of its atoms is too low, by up to about half where that atom is much the lighter. The layer is held still too, so the stretch of a heavy atom's bond to one of its light atoms can be several times too low. The layer's copies are spectators, and whatever the equation names is added to them. Every structure has that same count, which stay whole on the slab but are arranged anew, and its energy is taken against the layer alone, as its own search arranged it, which needn't be the lowest way. What is added can squeeze the spectators into the rest of a small cell, which can cost more than on a wide face at this coverage. Only a metal atom that is added, bare or in a complex, may bond to spectators, and not if one of its ligands is their like. Any other bond to one counts as another species, and so as another step. Whether such a layer would form, or last at a process's temperature, isn't tested here. Each reactant and product is at its lowest found, in a cell of its own with the whole layer.", "the_layer_alone_in_rev-vdW-DF2": {"copies_by_their_bonds": {"C to 1 Ru (×2); O to 1 Ru (×2)": 2, "C to 1 Ru (×3); O to 1 Ru; O to 2 Ru": 1, "C to 1 Ru; H to 1 Ru (×2); O to 1 Ru (×2)": 1}}, "search": "The learned potential PET-MAD began 18 scans and 40 guesses with the bonds half made, tried tops in 64 further arrangements of the spectators, and refined the lowest. DFT tried 3 of its lowest paths, and a lower one may exist. Moves between sites, of the spectators too, are taken to be faster than the step.", "known_errors": ["Against 15 barriers of small molecules on Ru, Rh, Ir and NiAl, derived from measurements (three are those of functionals that match molecular beams, one of them RPBE), the mean absolute error was 0.41 eV (46% of the mean size) in rev-vdW-DF2, 0.50 (55%) in r²SCAN+rVV10, 0.35 (39%) in optB88-vdW and 0.16 (18%) in RPBE. On average rev-vdW-DF2 put the 7 from the gas 0.56 eV (77%) too low, the 5 splittings on the surface 0.29 eV (31%) too low and the 3 recombinations 0.28 eV (22%) too high. In rev-vdW-DF2, 29 differences between them of over 0.2 eV (0.87 on average) were 58% off, and 86% had the right sign. So rev-vdW-DF2 missed our pass mark (0.2 eV and 25%, with differences under 50% off and 85% right in sign). RPBE met it. Trends between faces are barely tested. No measured case had a halogen, a precursor or a large ligand, or was on Mo or a silicide.", "That check is of clean faces. Among spectators only two values were checked, water's binding among O on Ru and CO's barrier to burning among O on Rh (with 0.44 of a layer, against the measured 0.5), and the mean absolute error was 0.18 eV (20% of the mean size) in rev-vdW-DF2, 0.33 (37%) in r²SCAN+rVV10, 0.18 (21%) in optB88-vdW and 0.27 (30%) in RPBE. These are too few for a pass.", "A lower arrangement may exist. A fragment that is no step's reactant has seldom had such a start.", "Of 161 random states and tops on covered faces, a search twice as long from another seed found one lower by over 0.1 eV for 29 (18%), by 1.12 eV at most, and only a higher one for 25. It found one for 1 of the 2 that had none.", "In 14 random cases with no spin in the narrower cells, VASP's r²SCAN+rVV10 gave the saddles' heights over their two ends within 0.008 eV of this program's on average (1.0% of their mean size), and 0.04 eV at worst."], "outcome": "The top is a saddle that was converged on DFT's forces, with a negative curvature along its mode. DFT relaxations from its two sides gave the structures before and after it. Those could stop at 0.05 eV/Å, so either may be a shelf and no true minimum.", "top_above_the_reactants_eV": {"covered": {"rev-vdW-DF2": 0.15, "r²SCAN+rVV10": 0.18, "optB88-vdW": 0.08}, "clean": {"rev-vdW-DF2": 0.26, "r²SCAN+rVV10": 0.23, "optB88-vdW": 0.25, "RPBE": 0.57}}, "top_above_the_free_molecule_eV": {"covered": {"rev-vdW-DF2": -0.54, "r²SCAN+rVV10": -0.7, "optB88-vdW": -0.68, "RPBE": 0.39, "range": "1.09 eV, 189% of their mean size (0.16 eV without RPBE)", "signs": "differ, but only by RPBE's"}, "clean": {"rev-vdW-DF2": -0.58, "r²SCAN+rVV10": -0.79, "optB88-vdW": -0.61, "RPBE": 0.38}}, "top_above_the_products_eV": {"covered": {"rev-vdW-DF2": 0.92, "r²SCAN+rVV10": 1.12, "optB88-vdW": 0.95, "RPBE": 0.66, "range": "0.46 eV, 50% of their mean size (0.20 eV without RPBE)"}, "clean": {"rev-vdW-DF2": 0.77, "r²SCAN+rVV10": 0.88, "optB88-vdW": 0.71, "RPBE": 0.62}}, "reaction_energy_eV": {"covered": {"rev-vdW-DF2": -0.77, "r²SCAN+rVV10": -0.95, "optB88-vdW": -0.87, "signs": "agree"}, "clean": {"rev-vdW-DF2": -0.51, "r²SCAN+rVV10": -0.65, "optB88-vdW": -0.46, "RPBE": -0.05}}, "rise_of_the_top_from_the_clean_face_eV": {"rev-vdW-DF2": 0.03, "r²SCAN+rVV10": 0.09, "optB88-vdW": -0.07, "RPBE": 0.01, "range": "0.16 eV, of values near zero (0.16 eV without RPBE)", "signs": "differ"}, "rates": {"about": "By transition-state theory, at kT/h over the highest in free energy of the top and the two sides, with no tunnelling, diffusion or count of equivalent paths. Where two fragments meet, a constant is per site, and is to be multiplied by both coverages. The adsorbate's atoms vibrate harmonically on a rigid slab, with imaginary modes and those under 50 cm⁻¹ raised to that, which understates the entropy of what is loosely bound. They leave out the layer's own vibrations and the entropy of its arrangements.", "°C": [200, 300, 400], "forward": {"rev-vdW-DF2_zero_point_change_to_the_top_eV": -0.06, "rev-vdW-DF2_prefactor_over_the_top_at_300_°C_per_s": "1.2e+13", "log10_rate_constant_per_s": {"rev-vdW-DF2": [12.1, 12.3, 12.5], "r²SCAN+rVV10": [11.8, 12.1, 12.3], "optB88-vdW": [12.8, 12.9, 13.0], "RPBE": [13.0, 13.1, 13.1], "range": [1.2, 1.0, 0.8], "range_without_RPBE": [1.0, 0.8, 0.7]}}, "backward": {"rev-vdW-DF2_zero_point_change_to_the_top_eV": 0.02, "rev-vdW-DF2_prefactor_over_the_top_at_300_°C_per_s": "2.0e+12", "log10_rate_constant_per_s": {"rev-vdW-DF2": [2.3, 4.0, 5.3], "r²SCAN+rVV10": [0.1, 2.2, 3.7], "optB88-vdW": [2.0, 3.8, 5.0], "RPBE": [3.7, 5.2, 6.2], "range": [3.6, 3.0, 2.5], "range_without_RPBE": [2.2, 1.8, 1.6]}}, "from_the_gas": {"about": "Of an ideal gas that is trapped at every collision, and then either leaves or takes this step, on 15 sites a nm². It assumes a free way to where the path begins, which may be a ready hole in the layer, so the real chance may be orders of magnitude lower.", "collisions_per_site_and_s_at_10_Pa": [12000.0, 11000.0, 10000.0], "log10_chance_per_collision_if_the_way_in_is_free": {"rev-vdW-DF2": [-0.1, -0.4, -0.9], "r²SCAN+rVV10": [0.0, 0.0, -0.2], "optB88-vdW": [0.0, 0.0, -0.2], "RPBE": [-10.6, -9.6, -8.8], "range": [10.6, 9.6, 8.6], "range_without_RPBE": [0.1, 0.4, 0.7]}}}, "in_rev-vdW-DF2": {"apart": {"HCOOH*": "O to 1 Ru (×2); C to 1 Ru", "HCO*": "C to 1 Ru; O to 1 Ru", "OH*": "O to 2 Ru"}, "along_the_path": {"before": {"eV_against_the_top_on_the_structures_mesh": -0.19, "parting_C2–O4_Å": 1.5, "bonded": "O to 1 Ru (×2); C to 1 Ru"}, "top": {"eV_against_the_top_on_the_structures_mesh": 0.0, "parting_C2–O4_Å": 1.95, "bonded": "O to 1 Ru (×2); C to 1 Ru"}, "after": {"eV_against_the_top_on_the_structures_mesh": -0.17, "parting_C2–O4_Å": 2.68, "bonded": "O to 1 Ru (×2); C to 1 Ru"}}, "at_the_top": {"bonds_to_the_slab_Å": {"O1–Ru(s)": [2.1], "C2–Ru(s)": [2.09], "O4–Ru(s)": [2.06]}, "own_bonds_Å": {"O1–C2": 1.28, "C2–H3": 1.11, "O4–H5": 0.98}, "bader_charges_e": {"O1": -1.07, "C2": 0.71, "H3": 0.04, "O4": -0.98, "H5": 0.57}, "work_function_eV": {"the_layer_alone": 3.63, "with_it": 3.39}, "wavenumbers_cm-1": "274i 166 224 245 369 413 422 520 655 869 905 1182 1295 2849 3525", "to_the_nearest_spectators_Å": ["H5–O(l) 2.11", "O1–H(l) 2.18", "H5–O(l) 2.33"], "structure_Å": "O1 0.00 0.00 1.89; C2 -0.89 0.91 1.80; H3 -1.13 1.47 2.73; O4 -2.46 -0.24 1.92; H5 -3.26 0.27 2.18; Ru(s) 0.28 -0.49 -0.13; Ru(s) -1.09 1.76 -0.10; Ru(s) -2.48 -0.51 -0.12; O(l) -3.87 2.28 2.01; H(l) 0.23 -2.09 2.47; O(l) -5.47 -0.41 1.88"}}, "notes": ["Some of the clean face's values are from a cell of another width.", "Where a top lies below the reactants or the products, the barrier is only the rise to the higher of those.", "In RPBE the reactant lies above the free molecule at this structure, so barriers and rates from that state mean little there."], "doubts": ["The barrier to getting through the layer from the gas has no estimate here, and may be what limits this step.", "Some of these results are doubtful; see the notes after them."], "notes_on_the_results": {"doubts": ["In rev-vdW-DF2 1 of 4 starts of HCO* didn't stay as they were. The lowest of those became CO* + H*, 0.92 eV below the given state, which may be short-lived.", "In rev-vdW-DF2 2 of 5 starts of HCO* on the clean face didn't stay as they were. The lowest of those became CO* + H*, 1.00 eV below the given state, which may be short-lived."]}, "run_times": ["a search for a fragment's layers with the learned potential PET-MAD (226 atoms): 8,138 s on 16 vCPUs (AMD EPYC).", "anneals by molecular dynamics, and relaxations with a learned potential, and not DFT (156 atoms): 108 s on one shared H100.", "relaxations with a learned potential, and not DFT (156 atoms): 3 s on one shared H100.", "rev-vdW-DF2 relaxation of a slab in our DFT code, 4 runs (156 atoms): 301 to 1,219 s each on 16 vCPUs (AMD EPYC).", "a run of our DFT code that needed more memory (156 atoms): 382 s on 16 vCPUs (AMD EPYC).", "rev-vdW-DF2 single point on a slab in our DFT code, with a search for lower electronic states (156 atoms): 546 s on 32 vCPUs (AMD EPYC).", "a search for a fragment's poses with the learned potential PET-MAD (105 atoms): 618 s on 16 vCPUs (AMD EPYC).", "a search for a step's saddles with the learned potential PET-MAD, 2 runs (105 to 161 atoms): 1,603 to 1,642 s each on 16 vCPUs (AMD EPYC).", "a search for a fragment's poses among spectators with the learned potential PET-MAD (161 atoms): 1,230 s on 16 vCPUs (AMD EPYC).", "rev-vdW-DF2 search for a saddle and its ends in our DFT code, with the learned potential PET-MAD choosing the steps (161 atoms): 3,156 s on 16 vCPUs (Intel Xeon).", "rev-vdW-DF2 single point on a slab in our DFT code, with a search for lower electronic states, 3 runs (156 to 161 atoms): 96 to 2,041 s each on 16 vCPUs (AMD EPYC).", "r²SCAN+rVV10 single point on a slab in our DFT code, with a search for lower electronic states, 2 runs (156 to 161 atoms): 487 to 575 s each on 16 vCPUs (AMD EPYC).", "optB88-vdW single point on a slab in our DFT code, with a search for lower electronic states, 2 runs (156 to 161 atoms): 174 to 230 s each on 16 vCPUs (AMD EPYC).", "RPBE single point on a slab in our DFT code, with a search for lower electronic states, 2 runs (156 to 161 atoms): 103 to 143 s each on 16 vCPUs (AMD EPYC, Intel Xeon).", "rev-vdW-DF2 force constants of an adsorbate by finite differences in our DFT code (161 atoms): 1,511 s on 16 vCPUs (Intel Xeon)."]}